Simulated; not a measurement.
{"formula": "Cs2IrAgH6", "space_group": "P-3m1", "property": "effective masses", "method": {"name": "r²SCAN without spin–orbit coupling or phonons, as the bare bands' conductivity masses, averaged over each edge's carriers at 300 K", "program": "The DFT code and BoltzTraP2 26.3.1"}, "notes": ["A carrier's mass is the harmonic mean over directions.", "The distance to the next band is the least at one k-point, among the states within 0.1 eV of the edge.", "Spin–orbit coupling on its heavy atoms can change the masses markedly.", "Spin–orbit coupling splits a degenerate valence top, and can make the holes' density-of-states mass lighter.", "Values are capped at 50 mₑ. A heavier mass is only rough, and the interpolation's noise can make it far too light.", "The remaining notes are on the crystal's structure and ground state.", "The gap in r²SCAN is typically 20 to 30% too narrow, by our tests.", "With spin–orbit coupling a gap in r²SCAN is usually too narrow, so it needn't be nearer the real one than the gap without."], "caution": "Some of these results are doubtful; see the notes after them.", "structure": {"cell": {"a": 6.249, "c": 5.359}, "sites": [["Cs", "2d", "1/3", "2/3", 0.259], ["Ir", "1a", 0, 0, 0], ["Ag", "1b", 0, 0, 0.5], ["H", "6i", 0.1301, 0.8699, 0.8289]], "relaxed_in": "r²SCAN", "starting_structure": "a calculated one from the Alexandria database"}, "values": {"electron_mass_mₑ": 0.99, "electron_masses_by_direction_mₑ": {"in the ab plane": 0.94, "along c": 1.1}, "electron_density_of_states_mass_mₑ": 2.0, "effective_density_of_conduction_states_at_300_K_per_cm3": 7.1e+19, "conduction_bottom_at": "M", "distance_to_the_next_conduction_band_eV": 1.0, "hole_mass_mₑ": 9.7, "hole_masses_by_direction_mₑ": {"in the ab plane": "over 50", "along c": 3.5}, "hole_density_of_states_mass_mₑ": 24, "effective_density_of_valence_states_at_300_K_per_cm3": 3e+21, "valence_top_at": "Γ", "distance_to_the_next_valence_band_eV": 0.0}, "ground_state": {"method": "r²SCAN", "program": "dft", "energy_above_hull_meV_per_atom": 7, "magnetic_order": "none"}, "notes_on_the_results": {"notes": ["The valence band comes within 0.02 eV of its top at M too.", "Holes, whose edge lies at Γ: 77 mₑ in the ab plane and 3.53 along c, with a harmonic mean of 9.70. Their band comes within 0.02 eV of that edge at M, where the gap counts as direct. Their density-of-states mass, with all bands and valleys, is 24.3 mₑ. Two bands meet at the edge, to within 5 meV.", "HSE06 puts the valence top at L, so the holes' masses may differ from these."], "on_the_method": {"known_error": "We have no test on bands as narrow as its holes', whose masses depend strongly on the functional, and whose real carriers often hop as small polarons."}}, "run_times": {"this_property": ["r²SCAN single point with band energies (10 atoms, 80 k-points, bands at 51 k-points): 9 s on 4 vCPUs (AMD EPYC).", "r²SCAN single point with band energies, 4 runs (10 atoms, 80 k-points): from 5 s (bands at 168 k-points) to 9 s (bands at 320 k-points) on 16 vCPUs (AMD EPYC), summing to 27 s.", "BoltzTraP2, band interpolation and Boltzmann transport (10 atoms, 6 bands, 459 irreducible k-points): 6 s on 4 vCPUs (AMD EPYC).", "Together these used 8.2 vCPU-minutes."]}}